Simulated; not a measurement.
{"formula": "Sc2CuSi2", "space_group": "C2/m", "property": "magnetic moments under pressure", "method": {"name": "r²SCAN, from cells of slightly less and more volume with the shape and atoms relaxed, at 0 K", "program": "dft", "known_error": "In our tests of r²SCAN on three strongly magnetic metals, the net moment's fall with pressure was within 12% of the measured one in two of them, but three times too small in YFe₂, and in 29 crystals whose d ln m/d ln V was 1 or more, another meta-GGA found no magnetic order in half, and typically differed by a factor of two in the rest."}, "caution": "The crystal's structure or ground state is in some doubt; see the notes after the results.", "structure": {"cell": {"a": 9.858, "b": 3.997, "c": 9.504, "beta": 118.02}, "sites": [["Sc", "4i", 0.0026, 0, 0.3244], ["Sc", "4i", 0.1856, 0, 0.0997], ["Cu", "4i", 0.278, 0, 0.6425], ["Si", "4i", 0.3612, 0, 0.4311], ["Si", "4i", 0.4794, 0, 0.1159]], "relaxed_in": "r²SCAN", "starting_structure": "a calculated one from the Alexandria database"}, "values": {"log_moment_slope_with_log_volume": 1.84, "hydrostatic_bulk_modulus_GPa": 114}, "ground_state": {"method": "r²SCAN", "program": "dft", "energy_above_hull_meV_per_atom": 21, "magnetic_order": "ferromagnetic", "kind_of_order_is_decided_in_this_method": false}, "notes_on_the_results": {"notes": ["With 2% less and more volume (steps of 0.02 in ln V), and the shape and atoms relaxed, in the same magnetic order, the pressure changes by +2.38 and −2.19 GPa, which is a bulk modulus of 114 GPa. Each 1% of volume changes a by 0.37%, b by 0.30% and c by 0.36%, and the angles too.", "The integral of the spin density's size, which is 0.10 μB per atom, changes by −3.72% when squeezed and by +3.63% when stretched, so d ln m/d ln V is 1.84. The net moment changes by −0.015 and +0.014 μB per formula unit.", "The remaining notes are on the crystal's structure and ground state.", "The magnetic order is undecided, since a rougher run with opposed spins, which are slight within the atomic spheres, ended near or below parallel spins and wasn't followed up. DFT often gives a metal weak moments that the real one lacks, so this one's may not be real."]}, "run_times": {"this_property": ["r²SCAN relaxation in a fixed cell, 7 runs (10 atoms, 540 k-points, spin-polarised): from 29 s (2 steps) to 68 s (4 steps) on 16 vCPUs (AMD EPYC), summing to 6.1 min."]}}